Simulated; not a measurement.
{"formula": "Zr2TiPd4Sb4", "space_group": "I-42m", "property": "Seebeck coefficient against doping and temperature", "of": {"carriers": "electrons"}, "method": {"name": "Boltzmann equation at a constant relaxation time, on r²SCAN's bands with spin–orbit coupling", "program": "The DFT code and BoltzTraP2 26.3.1", "known_error": "In our tests on 18 doped crystals with gaps under 1 eV in r²SCAN, it missed 76 measured coefficients by 24 μV/K in the median, and nine in ten by under 100."}, "notes": ["In an intermetallic compound of a transition metal, HSE06 can make the gap far too wide.", "The undoped values hang on the gap, and the coefficient above all on the assumption that electrons and holes have the same relaxation time. At 300 K they hold only for a perfect crystal, since a real one's defects can outnumber so few carriers.", "Each mass is that of one parabolic band with as many electrons and the same conductivity or Seebeck coefficient. Those are of the electrons alone, and count the undoped crystal's own among them.", "The values without an axis are for grains of all orientations side by side.", "While one sign of carrier conducts, the coefficient depends on how the relaxation time changes with energy, and not on its length. The second set of values has scattering in proportion to the density of states, which in doped crystals missed measurements by more, nearly always falling short, and sometimes had the wrong sign.", "Doping only moves the Fermi level in the static crystal's bands, which is crude at 10²¹ per cm³. Phonon drag and polarons are left out, and whether the crystal can be so doped or so heated isn't calculated."], "caution": "Some of these results are doubtful; see the notes after them.", "values": {"net_doping_per_cm3": [1e+18, 1e+19, 1e+20, 1e+21], "seebeck_coefficient_microvolt_per_K": {"300 K": [-566, -372, -198, -78], "600 K": [-543, -491, -301, -133], "900 K": [-2, -310, -352, -172]}, "seebeck_coefficient_with_scattering_by_density_of_states_microvolt_per_K": {"300 K": [-442, -253, -110, -41], "600 K": [-405, -387, -206, -75], "900 K": [119, -164, -264, -106]}, "seebeck_coefficient_by_axis_microvolt_per_K": {"a": {"300 K": [-570, -377, -209, -86], "600 K": [-492, -505, -315, -144], "900 K": [70, -264, -363, -182]}, "c": {"300 K": [-561, -365, -184, -60], "600 K": [-640, -468, -275, -110], "900 K": [-274, -425, -328, -149]}}, "conductivity_over_relaxation_time_1e18_per_ohm_m_s": {"300 K": [0.029, 0.29, 2.8, 25], "600 K": [0.031, 0.26, 2.6, 24], "900 K": [0.28, 0.35, 2.3, 21]}, "conductivity_over_relaxation_time_by_axis_1e18_per_ohm_m_s": {"a": {"300 K": [0.025, 0.25, 2.4, 25], "600 K": [0.031, 0.25, 2.5, 24], "900 K": [0.33, 0.38, 2.3, 22]}, "c": {"300 K": [0.037, 0.37, 3.6, 25], "600 K": [0.032, 0.29, 2.8, 22], "900 K": [0.18, 0.3, 2.2, 18]}}, "undoped_seebeck_coefficient_microvolt_per_K": {"300 K": 253, "600 K": 100, "900 K": 43}, "undoped_seebeck_coefficient_with_scattering_by_density_of_states_microvolt_per_K": {"300 K": 128, "600 K": 224, "900 K": 152}, "undoped_seebeck_coefficient_by_axis_microvolt_per_K": {"a": {"300 K": 572, "600 K": 240, "900 K": 113}, "c": {"300 K": -1273, "600 K": -540, "900 K": -238}}, "undoped_conductivity_over_relaxation_time_1e18_per_ohm_m_s": {"300 K": 1.1e-05, "600 K": 0.018, "900 K": 0.28}, "undoped_conductivity_over_relaxation_time_by_axis_1e18_per_ohm_m_s": {"a": {"300 K": 1.4e-05, "600 K": 0.022, "900 K": 0.34}, "c": {"300 K": 5.7e-06, "600 K": 0.0098, "900 K": 0.17}}, "undoped_carriers_of_each_sign_per_cm3": {"300 K": 150000000000000.0, "600 K": 2.9e+17, "900 K": 5.4e+18}, "fermi_level_above_the_conduction_band_bottom_eV": {"300 K": [-0.09, -0.03, 0.05, 0.17], "600 K": [-0.25, -0.14, -0.01, 0.15], "900 K": [-0.32, -0.26, -0.1, 0.12]}, "conductivity_mass_in_electron_masses": {"300 K": [0.97, 0.97, 1.0, 1.1], "600 K": [1.1, 1.1, 1.1, 1.2], "900 K": [1.2, 1.2, 1.2, 1.3]}, "seebeck_mass_in_electron_masses": {"300 K": [1.8, 1.8, 2.0, 2.7], "600 K": [2.3, 2.3, 2.4, 2.6], "900 K": [null, 2.4, 2.5, 2.5]}, "highest_power_factor_over_relaxation_time_1e10_W_per_m_K2_s": {"300 K": 16, "600 K": 42, "900 K": 62}, "doping_at_that_power_factor_per_cm3": {"300 K": 7e+20, "600 K": 9e+20, "900 K": 1e+21}, "seebeck_coefficient_at_that_power_factor_microvolt_per_K": {"300 K": -96, "600 K": -141, "900 K": -172}, "with_a_coefficient_of_at_least_100_microvolt_per_K": {"highest_power_factor_over_relaxation_time_1e10_W_per_m_K2_s": {"300 K": 16}, "doping_at_that_power_factor_per_cm3": {"300 K": 6e+20}, "seebeck_coefficient_at_that_power_factor_microvolt_per_K": {"300 K": -101}}, "gap_of_these_bands_eV": 0.65}, "structure": {"cell": {"a": 6.287, "c": 12.426}, "sites": [["Zr", "4d", 0, 0.5, 0.25], ["Ti", "2a", 0, 0, 0], ["Pd", "8i", 0.2336, 0.2336, 0.1255], ["Sb", "4c", 0, 0.5, 0], ["Sb", "4e", 0, 0, 0.2634]], "relaxed_in": "r²SCAN", "starting_structure": "a calculated one from the Open Quantum Materials Database"}, "ground_state": {"method": "r²SCAN", "program": "dft", "energy_above_hull_meV_per_atom": 6, "magnetic_order": "none"}, "notes_on_the_results": {"notes": ["The undoped crystal's own electrons and holes change the coefficient by 10 μV/K or more up to 10¹⁸ per cm³ at 600 K and up to 10¹⁹ at 900 K, and the second set's often at heavier doping and lower temperature too. Those values hang on the gap, and on giving electrons and holes the same relaxation time. HSE06 gives these bands a gap of 0.79 eV.", "The bands have a gap of 0.65 eV, against a gap of 0.65 eV without spin–orbit coupling.", "Within 0.3 eV of their bottom, the conduction bands have minima at the zone-boundary point k = (0, 0, 1) (one valley), at the zone-boundary point k = (0, 0, 1) (one valley, 0.03 eV higher), at the zone-boundary point k = (0, 0, 1) (one valley, 0.16 eV higher) and at the zone-boundary point k = (0, 0, 1) (one valley, 0.28 eV higher). Here k is in the reciprocal axes of the conventional cell. Valleys with a barrier of under 15 meV between them count as one. Where two bands cross, the interpolation can make the crossing look like a valley.", "The sums count the calculated bands' states within 1.2 eV of the band edges, with BoltzTraP2's limit on the Fermi function's argument (fd._FD_XMAX) set to 60. For the second set, our script finds the mean squared velocity at each energy in bins of 0.005 meV, on up to eight randomly shifted k-meshes.", "BoltzTraP2 interpolated the bands from 206 k-points that symmetry leaves distinct, and misses further points near the edges by about 1 meV. As a check, the sums were repeated with those further points in the interpolation, with other random shifts. That changes the given tables of Seebeck coefficients and conductivities by 2% or less, with a coefficient's size taken as at least 86 μV/K and at most 500. A Seebeck mass is also null where the coefficient is under 10 μV/K in size.", "The highest power factor is sought among the dopings of 10¹⁷ to 10²¹ per cm³ that give the coefficient the carriers' own sign, and leave the Fermi level within 0.5 eV of the gap. At 900 K it is still rising at one of those limits. At 300 K its coefficient is under 100 μV/K in size, so the carriers' own conduction of heat would leave a poor thermoelectric.", "The remaining notes are on the crystal's structure and ground state.", "Without spin–orbit coupling, a narrow gap in r²SCAN of a compound of Sb, Te, Hg or Tl can be too wide as well as too narrow."]}, "run_times": {"this_property": ["r²SCAN+SOC single point with band energies, 3 runs (11 atoms, 75 k-points): from 20 s (bands at 20 k-points) to 66 s (bands at 107 k-points) on 16 vCPUs (AMD EPYC), summing to 2.4 min.", "BoltzTraP2, band interpolation and Boltzmann transport, 2 runs (11 atoms, 28 bands): 34 s (238 irreducible k-points) and 40 s (206 irreducible k-points) on 4 vCPUs (AMD EPYC).", "BoltzTraP2, band interpolation and search for valleys (11 atoms, 28 bands, 206 irreducible k-points): 3 s on 4 vCPUs (AMD EPYC).", "Together these used 44 vCPU-minutes."]}}